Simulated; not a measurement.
{"film": "amorphous HfO₂", "gas": "H₂O", "method": "Plane-wave PAW DFT in VASP 6.6.1, at Γ, in fixed periodic cells with one neutral molecule or atom of the gas. The learned potential PET-MAD-S 1.6, with D3, proposed the sites and paths, and chose the optimiser's steps. Any structure here was then relaxed on r²SCAN+rVV10's own forces, with a cutoff of 400 eV and VASP's standard PAW datasets for most non-metals. Those settings also gave the vibrations, and leave multiple bonds such as N₂'s about 1% too long. Energies are single points at those structures, with more accurate datasets and a cutoff of 600 eV, in r²SCAN+rVV10, rev-vdW-DF2, PBE0-D3(BJ) and r²SCAN. The last lacks long-range dispersion, and any of them may prefer another site or path than the first's. Spin is assumed to be absent. Energies have no zero-point or thermal term, unless they say so.", "cells": "The film is modelled by 6 periodic cells, with no surface, which were chosen from 12 for a low energy and a wide gap. First the learned potential PET-MAD-S 1.6 quenched them from the melt at a median of about 70 K/ps, with springs to keep hot anions from pairing. r²SCAN, in an earlier build of our DFT code, then aged each by keeping whichever of over 100 local disturbances lowered it, and r²SCAN+rVV10 relaxed it to zero stress. This case tried 5 of them, with their atoms relaxed again in VASP.", "check_against_measurements": "This case has no verdict of its own. r²SCAN+rVV10's medians, with zero-point energy, were compared with measurements by marks that were set beforehand. For He, Ne, H₂, O₂, Ar and N₂ in plain, melt-quenched amorphous SiO₂ they're 0.07 eV from silica glass's heats of solution on average, and five bind too strongly. That passes the mark of 0.1 eV, but is 64% of their mean size, so it shows little more than that they're small. SiO₂ of ordinary density that was built by bond switching does the same.", "known_errors": "These are in r²SCAN+rVV10, with percentages of the values' mean size. A case's cells scatter by 0.12 eV (33%) on average, as a standard deviation, so a median of five is itself rough. In cells of 22 films, nearly all of light elements, eight k-points, relaxing at the final settings, or single points in a second code (our DFT code) each moved the value by at most 0.006 eV (under 2%) on average, as did eight copies of the cell with one molecule, in the learned potential. A harder search from another seed found a site more than 0.05 eV lower in 1 of 30 cells, by 0.38 eV (57% of that one).", "film_alone": {"atoms_in_a_cell": {"Hf": 36, "O": 72}, "density_g_per_cm3": 9.67, "median_gap_at_Γ_eV": {"r²SCAN+rVV10": 4.43, "rev-vdW-DF2": 3.94, "PBE0-D3(BJ)": 6.33, "r²SCAN": 4.45}}, "definitions": "A cell's energy of solution is that of moving one molecule or atom from the vacuum to the lowest site found in that cell, and is negative where it binds. The gas has to stay whole, with no new covalent bond, though it may bind to a metal's ion, and H₂O, NH₃, HF and H₂ to any cation. The potential relaxed it from dozens of starts in each cell, and r²SCAN+rVV10 from the lowest few of those. A real film also has rare sites that cells so small lack, which could hold the first of a gas more tightly. The gas's vibrations are harmonic, with the film held. One whose force constant is negative or under 0.05 eV/Å² is listed as soft, and is raised to that wherever it's used. The film's strain energy is that of its atoms as they stand, with the gas taken away, minus the relaxed film's. Two of the film's atoms count as bonded up to 0.33 Å beyond their covalent radii's sum, but not a metal to a metal, Si or Ge, nor two cations that only share an edge. A bond is listed as broken or made only if their distance also changes by more than 0.5 Å.", "cells_with_a_value": 5, "doubts": ["Some of these results are doubtful; see the notes after them."], "free_gas_in_r²SCAN+rVV10": {"bonds_Å": [0.964, 0.965], "wavenumbers_per_cm": [1610, 3790, 3910]}, "median_energy_of_solution_eV": {"r²SCAN+rVV10": -0.59, "rev-vdW-DF2": -0.34, "PBE0-D3(BJ)": -0.5, "r²SCAN": -0.3}, "methods_with_dispersion_agree": {"on_the_sign": true, "spread_eV": 0.25, "as_a_percent_of_r²SCAN+rVV10's": 42}, "r²SCAN+rVV10's_median_with_the_gas's_zero-point_energy_eV": -0.46, "by_cell": {"cell 1": {"energy_above_the_free_gas_eV": {"r²SCAN+rVV10": -0.39, "rev-vdW-DF2": -0.14, "PBE0-D3(BJ)": -0.32, "r²SCAN": -0.08}, "r²SCAN+rVV10": {"zero-point_energy_above_the_free_gas's_eV": 0.1, "gas's_wavenumbers_per_cm": [220, 310, 580, 650, 940, 1030, 1570, 2050, 3580], "gas's_bonds_Å": [0.976, 1.057], "nearest_contacts_Å": "H···O 1.33, H···O 2.04, O···Hf 2.16, H···O 2.27, H···O 2.32, H···O 2.53", "gas's_Bader_charge": -0.03, "from_its_centre_to_the_untouched_film's_nearest_atom_Å": 2.1, "film's_largest_move_Å": "O 0.44", "film's_strain_energy_eV": 0.81, "film's_bonds_changed": "none", "gas's_atoms_from_its_centre_Å": "O 0.00 0.05 -0.04; H -0.47 0.02 0.81; H 0.53 -0.85 -0.13", "film's_atoms_within_4_Å_of_that_centre": "Hf -1.06 1.55 -1.18; O 1.18 -1.99 0.08; O -2.45 0.53 -0.18; O -0.32 2.56 0.52; O -0.85 -2.24 1.15; O 0.94 1.74 -1.80; O 1.81 1.47 1.59; O -1.37 -0.30 -2.55; O -1.30 0.82 2.50; O 1.72 -1.25 -2.33; Hf -2.54 -1.52 -1.10; Hf 1.06 -2.09 2.24; Hf 1.70 2.78 -0.17; O -0.84 -2.59 -1.82; Hf 0.25 2.12 2.70; O 2.94 -1.28 1.52; Hf 2.98 -1.88 -0.78; O 3.58 0.03 -0.46; Hf -0.17 -3.65 -0.21; Hf -3.30 0.12 1.69; O 0.54 -0.55 3.69; Hf 2.24 0.65 -3.00; O -3.48 -1.60 0.70; Hf 0.14 -1.76 -3.58"}}, "cell 2": {"energy_above_the_free_gas_eV": {"r²SCAN+rVV10": -0.38, "rev-vdW-DF2": 0.0, "PBE0-D3(BJ)": -0.39, "r²SCAN": -0.07}, "r²SCAN+rVV10": {"zero-point_energy_above_the_free_gas's_eV": 0.13, "gas's_wavenumbers_per_cm": [290, 340, 550, 770, 800, 990, 1570, 2680, 3490], "gas's_bonds_Å": [0.984, 1.019], "nearest_contacts_Å": "H···O 1.51, H···O 2.02, O···Hf 2.15, H···O 2.17, H···O 2.36, H···O 2.39", "gas's_Bader_charge": 0.01, "from_its_centre_to_the_untouched_film's_nearest_atom_Å": 0.93, "film's_largest_move_Å": "O 1.52", "film's_strain_energy_eV": 1.22, "part_of_that_which_stays_once_the_film_is_relaxed_without_the_gas_eV": 0.38, "film's_bonds_changed": {"broken": {"Hf–O": 2}, "made": {"Hf–O": 6}}, "gas's_atoms_from_its_centre_Å": "O -0.07 -0.01 0.01; H 0.47 0.58 0.59; H 0.58 -0.41 -0.68", "film's_atoms_within_4_Å_of_that_centre": "Hf -2.01 0.88 -0.25; O 1.17 -1.75 1.21; O -0.95 1.72 1.46; O 1.71 -1.13 -1.37; Hf -0.99 -1.97 1.13; O -2.11 -1.31 -0.75; O 1.66 1.62 -1.23; O -2.43 -0.30 1.51; O 2.52 0.75 1.25; O -1.16 2.63 -1.09; Hf 2.95 -0.98 0.33; O -2.03 0.80 -2.34; O -0.49 -3.35 -0.56; Hf 0.71 -2.77 -2.04; Hf -1.36 0.61 3.21; O -0.78 -1.37 3.26; O -0.61 -1.75 -3.12; Hf 2.39 0.38 -2.77; Hf 0.60 3.20 -1.83; O 0.68 1.09 3.61; Hf 3.02 2.47 0.10; O 3.83 0.49 -0.94"}}, "cell 3": {"energy_above_the_free_gas_eV": {"r²SCAN+rVV10": -1.33, "rev-vdW-DF2": -1.09, "PBE0-D3(BJ)": -1.2, "r²SCAN": -1.03}, "r²SCAN+rVV10": {"zero-point_energy_above_the_free_gas's_eV": 0.13, "gas's_wavenumbers_per_cm": [260, 330, 390, 690, 760, 1040, 1560, 2640, 3680], "gas's_bonds_Å": [0.974, 1.024], "nearest_contacts_Å": "H···O 1.56, H···O 2.32, O···Hf 2.33, H···O 2.34, H···O 2.38, O···Hf 2.55", "gas's_Bader_charge": 0.01, "from_its_centre_to_the_untouched_film's_nearest_atom_Å": 2.45, "film's_largest_move_Å": "O 0.23", "film's_strain_energy_eV": 0.57, "film's_bonds_changed": "none", "gas's_atoms_from_its_centre_Å": "O -0.01 0.05 -0.05; H -0.22 0.10 0.95; H 0.33 -0.85 -0.23", "film's_atoms_within_4_Å_of_that_centre": "Hf -1.85 0.50 -1.40; O -0.67 0.57 2.37; O 1.17 -0.04 -2.25; Hf 1.52 1.63 -1.33; O -1.47 -1.53 -1.63; O 1.25 2.25 0.71; O -0.47 2.00 -1.80; O -1.11 -1.96 1.54; O -1.86 2.13 0.40; O -3.02 -0.45 -0.02; Hf -0.41 2.51 1.93; O 3.19 0.88 -0.29; O 1.89 0.13 2.74; O 1.43 -2.93 0.75; Hf -2.38 -2.47 0.08; Hf 2.96 1.39 1.65; Hf -2.14 -0.81 2.89; O -1.75 0.42 -3.50; Hf 0.63 -2.87 2.71"}}, "cell 4": {"energy_above_the_free_gas_eV": {"r²SCAN+rVV10": -0.9, "rev-vdW-DF2": -0.65, "PBE0-D3(BJ)": -0.8, "r²SCAN": -0.61}, "r²SCAN+rVV10": {"zero-point_energy_above_the_free_gas's_eV": 0.1, "gas's_wavenumbers_per_cm": [260, 370, 450, 760, 1040, 1190, 1570, 2410, 2920], "gas's_bonds_Å": [1.005, 1.033], "nearest_contacts_Å": "H···O 1.43, H···O 1.53, O···Hf 2.18, H···O 2.35, H···Hf 2.46, H···O 2.58", "gas's_Bader_charge": -0.04, "from_its_centre_to_the_untouched_film's_nearest_atom_Å": 2.08, "film's_largest_move_Å": "O 0.71", "film's_strain_energy_eV": 0.61, "film's_bonds_changed": {"broken": {"Hf–O": 2}, "made": {"Hf–O": 1}}, "gas's_atoms_from_its_centre_Å": "O -0.04 0.01 0.05; H 0.95 0.17 0.10; H -0.27 -0.34 -0.90", "film's_atoms_within_4_Å_of_that_centre": "Hf -1.52 1.54 0.54; O -0.46 -1.19 -2.03; O 2.46 0.38 0.13; O -1.61 1.49 -1.51; O 0.20 2.42 1.12; O -2.19 -0.02 1.63; O -0.73 -2.57 0.82; Hf 0.41 -2.70 -0.97; O 0.15 -0.50 3.04; O 2.28 -1.56 -1.46; O 1.52 0.64 -2.93; Hf 2.27 2.43 0.53; Hf 0.75 -2.46 2.39; O 2.37 -1.16 2.31; O 1.83 -2.95 0.61; Hf 3.30 -1.49 0.57; Hf -0.11 -0.22 -3.72; Hf 3.19 0.32 -1.91; O -3.68 1.05 -0.18; O 0.87 3.62 -1.16"}}, "cell 5": {"energy_above_the_free_gas_eV": {"r²SCAN+rVV10": -0.59, "rev-vdW-DF2": -0.34, "PBE0-D3(BJ)": -0.5, "r²SCAN": -0.3}, "r²SCAN+rVV10": {"zero-point_energy_above_the_free_gas's_eV": 0.13, "gas's_wavenumbers_per_cm": [280, 340, 410, 880, 980, 1150, 1650, 2480, 3230], "gas's_bonds_Å": [0.993, 1.031], "nearest_contacts_Å": "H···O 1.47, H···O 1.76, O···Hf 2.31, H···O 2.48, O···O 2.56, H···O 2.58", "gas's_Bader_charge": -0.04, "from_its_centre_to_the_untouched_film's_nearest_atom_Å": 2.21, "film's_largest_move_Å": "O 0.64", "film's_strain_energy_eV": 0.7, "film's_bonds_changed": {"broken": {"Hf–O": 1}, "made": {"Hf–O": 1}}, "gas's_atoms_from_its_centre_Å": "O 0.03 -0.06 0.01; H -0.57 0.15 -0.79; H 0.05 0.77 0.56", "film's_atoms_within_4_Å_of_that_centre": "Hf 2.14 -0.37 -0.89; O -1.43 0.62 -1.89; O 2.24 -0.35 1.29; O 1.37 1.38 -1.74; O 0.91 -1.70 -1.81; O -0.46 2.21 1.45; O -0.19 -2.67 0.48; O -0.42 -1.02 2.54; Hf -1.84 -1.65 1.37; O -2.47 0.35 1.37; O -2.39 -1.76 -0.62; Hf -0.39 2.39 -2.14; Hf -0.72 -2.83 -1.51; Hf -2.39 2.33 0.67; Hf -0.89 0.86 3.22; Hf 1.55 -1.62 2.75; O 2.24 2.73 1.16; O 3.61 1.12 -0.38; Hf -3.40 -0.25 -1.78; O -1.77 3.35 -0.97; Hf 2.56 2.87 -0.83; O 0.79 3.70 -1.18; O 1.09 0.32 3.80"}}}, "notes_on_the_results": {"doubts": ["The gas broke up or bonded to the film in 367 of the learned potential's 774 relaxations to a site. Those runs are left out. Many starts force it into tight places, so that share isn't a likelihood. Such a reaction could hold it more tightly, or carry it through in another form."]}, "run_times": ["r²SCAN+rVV10 relaxation and vibrations of the free gas, in VASP (3 atoms): 507 s on 16 vCPUs (Intel Xeon).", "single points in r²SCAN+rVV10, then rev-vdW-DF2, then r²SCAN, then PBE0-D3(BJ), in VASP, 11 runs (3 to 111 atoms): 158 to 4,540 s each on 16 vCPUs (AMD EPYC, Intel Xeon).", "r²SCAN+rVV10 relaxation of the film alone, in VASP, 9 runs (108 atoms): 237 to 753 s each on 16 vCPUs (AMD EPYC, Intel Xeon).", "the search for sites and paths with the learned potential PET-MAD-S 1.6, 5 runs (111 atoms): 890 to 2,015 s each on 16 vCPUs (AMD EPYC, Intel Xeon).", "r²SCAN+rVV10 relaxation of the gas at a site, in VASP, 10 runs (111 atoms): 215 to 1,043 s each on 16 vCPUs (AMD EPYC, Intel Xeon).", "single points in r²SCAN+rVV10, in VASP, 5 runs (108 atoms): 368 to 930 s each on 16 vCPUs (AMD EPYC, Intel Xeon).", "r²SCAN+rVV10 vibrations of the gas in the held film, in VASP, 5 runs (111 atoms): 1,026 to 2,105 s each on 16 vCPUs (AMD EPYC, Intel Xeon)."]}